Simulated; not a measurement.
{"formula": "MoO3", "space_group": "P2_1/m", "property": "Seebeck coefficient against doping and temperature", "of": {"carriers": "holes"}, "method": {"name": "Boltzmann equation at a constant relaxation time, on HSE06's bands with spin–orbit coupling, as our own script fitted them to its levels and r²SCAN's", "program": "The DFT code and BoltzTraP2 26.3.1"}, "notes": ["BoltzTraP2 interpolated the bands from 476 k-points that symmetry leaves distinct, and misses further points near the edges by about 1 meV.", "Each mass is that of one parabolic band with as many holes and the same conductivity or Seebeck coefficient.", "While one sign of carrier conducts, the coefficient depends on how the relaxation time changes with energy, and not on its length. The second set of values has scattering in proportion to the density of states, which in doped crystals missed measurements by more, nearly always falling short, and sometimes had the wrong sign.", "Doping only moves the Fermi level in the static crystal's bands, which is crude at 10²¹ per cm³. Phonon drag and polarons are left out, and whether the crystal can be so doped or so heated isn't calculated.", "The remaining notes are on the crystal's structure and ground state.", "The gap in r²SCAN+rVV10 is typically 20 to 30% too narrow, by our tests."], "caution": "Some of these results are doubtful; see the notes after them.", "values": {"net_doping_per_cm3": [1e+18, 1e+19, 1e+20, 1e+21], "seebeck_coefficient_microvolt_per_K": {"300 K": [678, 479, 281, 92], "600 K": [739, 541, 342, 148], "900 K": [779, 580, 382, 188]}, "seebeck_coefficient_with_scattering_by_density_of_states_microvolt_per_K": {"300 K": [669, 470, 273, 86], "600 K": [727, 528, 330, 132], "900 K": [755, 556, 358, 157]}, "seebeck_coefficient_by_axis_microvolt_per_K": {"best conducting": {"300 K": [678, 480, 281, 94], "600 K": [742, 544, 346, 152], "900 K": [785, 587, 389, 195]}, "second": {"300 K": [678, 479, 281, 89], "600 K": [732, 534, 335, 137], "900 K": [763, 564, 366, 167]}, "third": {"300 K": [638, 441, 247, 99], "600 K": [818, 621, 429, 287], "900 K": [958, 760, 563, 373]}}, "conductivity_over_relaxation_time_1e18_per_ohm_m_s": {"300 K": [0.017, 0.17, 1.7, 16], "600 K": [0.016, 0.16, 1.6, 16], "900 K": [0.015, 0.15, 1.5, 15]}, "conductivity_over_relaxation_time_by_axis_1e18_per_ohm_m_s": {"best conducting": {"300 K": [0.032, 0.32, 3.2, 31], "600 K": [0.031, 0.31, 3.1, 31], "900 K": [0.03, 0.3, 3.0, 30]}, "second": {"300 K": [0.018, 0.18, 1.8, 18], "600 K": [0.017, 0.17, 1.7, 16], "900 K": [0.016, 0.16, 1.5, 14]}, "third": {"300 K": [0.00019, 0.0019, 0.018, 0.14], "600 K": [0.00019, 0.0019, 0.019, 0.21], "900 K": [0.00034, 0.0034, 0.035, 0.44]}}, "fermi_level_below_the_valence_band_top_eV": {"300 K": [-0.15, -0.09, -0.03, 0.07], "600 K": [-0.34, -0.22, -0.1, 0.06], "900 K": [-0.54, -0.36, -0.18, 0.02]}, "conductivity_mass_in_electron_masses": {"300 K": [1.7, 1.7, 1.7, 1.7], "600 K": [1.7, 1.7, 1.7, 1.8], "900 K": [1.8, 1.8, 1.8, 1.9]}, "seebeck_mass_in_electron_masses": {"300 K": [4.2, 4.2, 4.1, 3.3], "600 K": [3.3, 3.3, 3.3, 3.0], "900 K": [3.0, 3.0, 3.0, 2.9]}, "highest_power_factor_over_relaxation_time_1e10_W_per_m_K2_s": {"300 K": 18, "600 K": 35, "900 K": 52}, "doping_at_that_power_factor_per_cm3": {"300 K": 4e+20, "600 K": 8e+20, "900 K": 1e+21}, "seebeck_coefficient_at_that_power_factor_microvolt_per_K": {"300 K": 170, "600 K": 169, "900 K": 188}, "gap_of_these_bands_eV": 3.29}, "structure": {"cell": {"a": 3.906, "b": 3.677, "c": 7.076, "beta": 103.56}, "sites": [["Mo", "2e", 0.1672, 0.25, 0.2102], ["O", "2e", 0.2275, 0.25, 0.4517], ["O", "2e", 0.5961, 0.25, 0.1778], ["O", "2e", 0.9438, 0.25, 0.8674]], "relaxed_in": "r²SCAN+rVV10", "starting_structure": "a calculated one from the Materials Project"}, "ground_state": {"method": "r²SCAN+rVV10", "program": "dft", "energy_above_hull_meV_per_atom": 24, "magnetic_order": "none"}, "notes_on_the_results": {"notes": ["The bands are r²SCAN's, corrected by a fit to HSE06's own levels at 67 k-points. Near the edges the fit misses a point that is left out of it by about 2 meV, on average.", "The bands have a gap of 3.29 eV, against a gap of 2.33 eV in r²SCAN with spin–orbit coupling.", "Within 0.3 eV of their top, the valence bands have maxima at the zone-boundary point k = (0.5, 0.5, 0) (one valley, shared by 2 bands). Here k is in the reciprocal axes of the conventional cell. Valleys with a barrier of under 15 meV between them count as one.", "The values without an axis are for grains of all orientations side by side. In so low a symmetry the axes are the conductivity's principal ones, which are found anew at each doping and temperature. It can conduct under 5% as well along the third as it does at best, so the coefficient there is of little use.", "The highest power factor is sought among the dopings of 10¹⁷ to 10²¹ per cm³ that give the coefficient the carriers' own sign, and leave the Fermi level within 0.5 eV of the gap. At 900 K it is still rising at one of those limits.", "The remaining notes are on the crystal's structure and ground state.", "The crystal lies 24 meV per atom above another structure of this formula, in space group P2_1/c."], "on_the_method": {"known_error": "In our only tests with gaps over 1 eV in r²SCAN, on three oxides and TiCoSb, whose gaps reach 2.2 eV, it fell short of all 14 measured coefficients, typically by a third."}}, "run_times": {"this_property": ["r²SCAN single point, 2 runs (8 atoms): 6 s (90 k-points) and 10 s (384 k-points) on 4 vCPUs (AMD EPYC).", "r²SCAN single point with band energies, 3 runs (8 atoms, 90 k-points): from 7 s (bands at 32 k-points) to 9 s (bands at 180 k-points) on 4 vCPUs (AMD EPYC), summing to 23 s.", "r²SCAN+SOC single point with band energies, 6 runs (8 atoms, 90 k-points): from 5 s (bands at 21 k-points) to 13 s (bands at 117 k-points) on 16 vCPUs (AMD EPYC), summing to 58 s.", "r²SCAN+SOC single point with band energies (8 atoms, 90 k-points, bands at 4 k-points): 10 s on 4 vCPUs (AMD EPYC).", "Gaussian-process model of a hybrid's correction to the bands, 3 runs: 1 to 2 s each on 4 vCPUs (AMD EPYC), summing to 5 s.", "HSE06+SOC single point with band energies, 2 runs (8 atoms, 60 k-points, light settings): 49 s (bands at 20 k-points) and 52 s (bands at 26 k-points) on 16 vCPUs (AMD EPYC).", "BoltzTraP2, band interpolation and Boltzmann transport (8 atoms, 7 bands, 476 irreducible k-points): 10 s on 4 vCPUs (AMD EPYC).", "BoltzTraP2, band interpolation and search for valleys (8 atoms, 7 bands, 476 irreducible k-points): 6 s on 4 vCPUs (AMD EPYC).", "Together these used 47 vCPU-minutes."]}}